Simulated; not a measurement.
{"formula": "MoB2O6", "space_group": "C2", "property": "Bader charges", "method": {"name": "r²SCAN, with Bader's analysis of the density", "program": "our DFT code", "known_error": "In our tests on over 100 crystals, our DFT code's and VASP's mean charges of an element differed by 0.01 e in the median, and by about 0.3 e at most, in perchlorates, where our DFT code's match a calculation with all the electrons."}, "notes": ["Sites are numbered by element in the order of the structure's list, and are given only where an element's atoms differ by 0.05 e or more.", "A Bader charge is not an oxidation state: in a salt it's usually smaller, and in an alloy it also counts how the atoms share the space.", "Our own script averages the atoms' charges, and gives any maximum of the density on a bond between two like atoms of a non-metal or metalloid to those atoms.", "The remaining notes are on the crystal's structure and ground state.", "In a wide-gap oxide of Ti, V, Nb, Ta, Mo or W, the gap in r²SCAN is typically 0 to 15% below the measured edge of absorption, by our tests."], "structure": {"cell": {"a": 8.753, "b": 4.339, "c": 5.11, "beta": 91.14}, "sites": [["Mo", "2a", 0, 0, 0], ["B", "4c", 0.2426, 0.3461, 0.3737], ["O", "4c", 0.1006, 0.2436, 0.2196], ["O", "4c", 0.1281, 0.7688, 0.8231], ["O", "4c", 0.2368, 0.6698, 0.3992]], "relaxed_in": "r²SCAN", "starting_structure": "a calculated one from the Open Quantum Materials Database"}, "values": {"mean_charges_e": {"Mo": 2.82, "B": 2.45, "O": -1.29}, "charges_of_unlike_sites_e": {"O1": -1.14, "O2": -1.11, "O3": -1.61}, "mean_basin_volumes_Å3": {"Mo": 10.4, "B": 1.2, "O": 14.1}}, "ground_state": {"method": "r²SCAN", "program": "our DFT code", "energy_above_hull_meV_per_atom": 71, "magnetic_order": "none"}, "run_times": {"this_property": ["Our DFT code, r²SCAN single point with Bader charges (9 atoms, 480 k-points): 24 s on 4 vCPUs (AMD EPYC)."]}}